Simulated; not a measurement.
{"formula": "Mg3NiRh2Sn3", "space_group": "P-62m", "property": "Mössbauer parameters", "of": {"nucleus": "119Sn"}, "method": {"name": "r²SCAN", "program": "dft", "known_error": "In our tests its isomer shifts missed 27 measured ones by 0.12 mm/s on average, and its splittings were typically a quarter off, and too large for tin(II)."}, "notes": ["The parameters are for atoms at rest. Velocities are for the γ ray of 23.87 keV. The splitting has the sign of eQVzz, for the excited level's tabulated quadrupole moment Q of −132 mb (Stone, IAEA, INDC(NDS)-0833, 2021).", "The isomer shift is against CaSnO₃ or SnO₂, from the density at the nucleus by a straight line that is fitted to the measured shifts of 27 sites. How well it ranks similar crystals hasn't been tested.", "Spin–orbit coupling is left out, which can move the gradients at and beside Sn. In our tests it moved some heavy elements' by next to nothing, and Bi's in Bi₂Se₃ by over half."], "structure": {"cell": {"a": 7.422, "c": 3.311}, "sites": [["Mg", "3f", 0.3895, 0, 0], ["Ni", "1a", 0, 0, 0], ["Rh", "2d", "1/3", "2/3", 0.5], ["Sn", "3g", 0.7249, 0, 0.5]], "relaxed_in": "r²SCAN", "starting_structure": "a calculated one from the Alexandria database"}, "values": {"sites": {"Sn": {"isomer_shift_mm_per_s": 1.85, "quadrupole_splitting_mm_per_s": -1.08, "Vzz_1e21_V_per_m2": 12.9, "asymmetry": 0.23, "Vzz_axis": "along c"}}}, "ground_state": {"method": "r²SCAN", "program": "dft", "energy_above_hull_meV_per_atom": 46, "magnetic_order": "none"}, "notes_on_the_results": {"notes": ["By Löwdin's projections, Sn's valence shell holds 1.56 s and 3.18 p electrons, of which the p orbital along the axis of Vzz holds 0.94 electrons, and the two across it 1.12 each on average. These counts move charge from anions to cations, so they compare only between sites with like neighbours, and to about 0.03 electron. In our tests an imbalance of under 0.2 electron followed the gradient poorly. In a few test crystals an s electron was worth about +3.6 mm/s of shift, and a p electron −0.4."]}, "run_times": {"this_property": ["r²SCAN single point with electric field gradients (9 atoms, 3,025 k-points): 23 s on 16 vCPUs (AMD EPYC).", "r²SCAN single point with electric field gradients (9 atoms, 1,539 k-points): 48 s on 4 vCPUs (AMD EPYC).", "r²SCAN single point (9 atoms, 735 k-points): 39 s on 4 vCPUs (AMD EPYC).", "Together these used 12 vCPU-minutes."]}}